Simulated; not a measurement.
{"formula": "C6H18O6P3RuS6", "space_group": "C2/c", "property": "Mössbauer parameters", "of": {"nucleus": "99Ru"}, "method": {"name": "r²SCAN+rVV10", "program": "dft", "known_error": "In our tests its isomer shifts missed 11 measured ones by 0.06 mm/s on average, of a range of 1.9."}, "notes": ["The parameters are for atoms at rest. Velocities are for the γ ray of 89.4 keV. The coupling is eQVzz, for the excited level's tabulated quadrupole moment Q of +231 mb (Stone, IAEA, INDC(NDS)-0833, 2021).", "The hyperfine field rests on the calculated magnetic order, leaves out its orbital and dipolar parts, which can be as large, and isn't given as a value. In our tests on two oxides, with parallel spins, it was 0.9 and 2.9 times the measured one.", "The isomer shift is against Ru metal, from the density at the nucleus by a straight line that is fitted to the measured shifts of 11 sites. Four of those are complex ions, which we calculated in salts of our own choice. We haven't compared this nucleus's calculated couplings with measured ones.", "The gradients are those of the magnetic state, whose order, uneven filling of the orbitals or slight distortion can give a site a gradient or an asymmetry that the structure's symmetry forbids.", "The gradient at Ru depends on how its open d shell is filled, which spin–orbit coupling, left out here, can change. In our tests on four salts of Fe with nearly degenerate d orbitals, the splittings were mostly 1.6 to 3 times too large.", "The remaining notes are on the crystal's structure and ground state.", "Without a U, the gap in r²SCAN+rVV10 of a compound with moments on an open d shell can be several times too narrow.", "r²SCAN+rVV10 can choose the wrong magnetic order, or give one to a crystal that really has none."], "caution": "The crystal's structure or ground state is in some doubt; see the notes after the results.", "values": {"sites": {"Ru": {"isomer_shift_mm_per_s": -0.59, "quadrupole_coupling_mm_per_s": -1.31, "Vzz_1e21_V_per_m2": -16.9, "asymmetry": 0.03, "Vzz_axis": "at 49° to its shortest bond (to S)", "contact_hyperfine_field_T": null}}}, "structure": {"cell": {"a": 13.823, "b": 10.995, "c": 12.574, "beta": 96.43}, "sites": [["Ru", "4e", 0, 0.1593, 0.25], ["H", "8f", 0.0823, 0.1346, 0.9885], ["H", "8f", 0.081, 0.3992, 0.4523], ["H", "8f", 0.0818, 0.1988, 0.8577], ["H", "8f", 0.1074, 0.2984, 0.6613], ["H", "8f", 0.1015, 0.4464, 0.991], ["H", "8f", 0.1605, 0.2596, 0.9677], ["H", "8f", 0.1822, 0.4801, 0.4096], ["H", "8f", 0.209, 0.3029, 0.7627], ["H", "8f", 0.2224, 0.2378, 0.6349], ["C", "8f", 0.1071, 0.4874, 0.4279], ["C", "8f", 0.1265, 0.1776, 0.9326], ["C", "8f", 0.186, 0.308, 0.677], ["P", "4e", 0, 0.436, 0.25], ["P", "8f", 0.1829, 0.0258, 0.351], ["O", "8f", 0.047, 0.468, 0.834], ["O", "8f", 0.2056, 0.0981, 0.913], ["O", "8f", 0.2083, 0.4267, 0.6371], ["S", "8f", 0.0943, 0.3212, 0.1915], ["S", "8f", 0.0909, 0.1315, 0.4228], ["S", "8f", 0.1213, 0.0074, 0.201]], "relaxed_in": "r²SCAN+rVV10", "starting_structure": "a measured one from the Crystallography Open Database"}, "ground_state": {"method": "r²SCAN+rVV10", "program": "dft", "energy_above_hull_meV_per_atom": 155, "magnetic_order": "ferromagnetic", "kind_of_order_is_decided_in_this_method": false}, "notes_on_the_results": {"notes": ["At Ru the calculation gives a contact hyperfine field of −17.3 T, counted as positive along the crystal's net spin moment.", "By Löwdin's projections, Ru's d orbitals hold 7.05 electrons, and dxy + dx²−y² − (dxz + dyz)/2 − dz² is −0.56, with z along the axis of Vzz. These counts move charge from anions to cations, so they compare only between sites with like neighbours, and to about 0.03 electron. A positive imbalance makes Vzz more positive, but uneven p orbitals, which aren't counted, often outweigh it.", "The remaining notes are on the crystal's structure and ground state.", "Its volume ends 7% smaller than in the measured structure from which it began. The calculation leaves out thermal and zero-point expansion.", "The magnetic order is undecided, since the lowest states are too close to rank with confidence. The spins lie 7.2 Å or more apart and hardly couple, so they would be paramagnetic at all but the lowest temperatures.", "The ground state leaves out spin–orbit coupling, which is strong on Ru, and can change or remove the moments, and with them the order and any gap."]}, "run_times": {"this_property": ["r²SCAN+rVV10 single point with electric field gradients (80 atoms, 48 k-points, spin-polarised): 2.2 min on 16 vCPUs (Intel Xeon).", "r²SCAN+rVV10 single point (80 atoms, 48 k-points, spin-polarised): 3.3 min on 16 vCPUs (Intel Xeon).", "Together these used 87 vCPU-minutes."]}}